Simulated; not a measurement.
{"material": "amorphous Ge₄₇Te₅₃", "family": "infrared chalcogenide glasses", "design": {"base": "Te", "second": "Ge", "second_percent": 47, "third": null, "third_percent": 0, "fourth": null, "fourth_percent": 0}, "nominal_atomic_percent": {"Ge": 47.0, "Te": 53.0}, "method": "A learned potential (a NEP) cooled 6 melts of about 100 atoms (starting temperature 1200 K) at 0.7 to 2.1 K/ps, under 0.3 GPa, and another, PET-MAD, annealed them. r²SCAN+rVV10 then relaxed each glass's atoms and volume at 0 K. The melts were cooled under a load, which was chosen to bring six trial glasses near their measured densities. So fast a quench leaves more disorder than a real glass has, and the composition may really crystallise or unmix. The cells were relaxed in r²SCAN+rVV10 at one k-point, without spin, first by VASP and then more tightly by our DFT code, which moved a cell's atoms by up to 0.73 Å. The density, the neighbours, the spectrum and HSE06's levels are our DFT code's, of the cells as it left them. The moduli, the formation energy and any dielectric constant are VASP's, of the cells as VASP had left them. A cell counts as relaxed if no force is over 0.15 eV/Å. A learned potential proposes how the ions follow a strain or a field, and directions in which it slides are pinned. That can leave one cell's modulus a fifth too high. The moduli are Voigt's averages, an upper bound. Neighbours are counted within 0.4 Å of the sum of their covalent radii but not across four-membered rings, and their means are over the atoms. The mean bond length averages each kind of bond's median. The formation energy is from the elements' crystals and molecules, whose runs had their own cutoff and k-meshes, with no correction. The electrons' responses are plain r²SCAN's. The spectrum is our DFT code's, of independent electrons on a 2×2×2 mesh, with the empty bands raised by HSE06's shift. Tauc's line is fitted where α is 100,000 to 400,000 per cm. The index is at 1550 nm, from that spectrum alone. The index leaves out the defects' absorption, below the Tauc gap or under 0.25 eV in r²SCAN. A nearly gapless cell's index can be a fifth from the others'. The gap between a cell's HSE06 levels is left out where its gap at Γ in r²SCAN+rVV10 is under 0.25 eV, as such a cell may have a lower state with spin. In plain r²SCAN the mean gap of the cells whose HSE06 gaps are given is 0.34 eV at Γ, but 0.16 eV on the spectrum's mesh, so a gap at Γ can overstate a cell's band gap.", "check_against_measurements": {"summary": "Against measurements on chalcogenide films and glasses, this method's mean error, and its root-mean-square error in a change, were: density 3% low and 4% (32 cases, and 1 with no value); Young's modulus 14% low and 20% (32 cases); index 7% high and 11% (18 cases); dielectric constant κ 4% high and 24% (8 cases, and 2 with no value); Tauc gap 22% low and 29% (27 cases). Over amorphous materials of all sorts, they were 1% high and 2% for 50 bond lengths, and 1% high and 13% for 53 coordination numbers. Between like materials the Tauc gap did no better than predicting no change. There were too few cases to judge dielectric constant κ. No formation energy or thermal conductivity was compared. The check didn't have our DFT code's relaxation, spectra and levels, so the errors with those are untested.", "properties": {"density": {"bar": "met", "least_change_taken_as_resolved": "10%"}, "Young's modulus": {"bar": "missed, with an error in a change of 20%, against a bar of 13% and 44% for predicting no change", "least_change_taken_as_resolved": "22%"}, "refractive index": {"bar": "missed, with an error in a change of 11%, against a bar of 3.5% and 22% for predicting no change", "least_change_taken_as_resolved": "13%"}, "mean bond length": {"bar": "missed, with an error in a change of 2.7% among films, against a bar of 2% and 22% for predicting no change", "least_change_taken_as_resolved": "4%"}, "mean coordination number": {"bar": "missed, with an error in a change of 13% (15% among films), against a bar of 10% and 69% for predicting no change", "least_change_taken_as_resolved": "17%"}}, "failed": {"Tauc gap, between like materials": "an error in a change of 29%, against a bar of 9% and 24% for predicting no change"}}, "density_g_per_cm3": {"mean": 5.524, "standard_error": 0.027, "cells": 6}, "youngs_modulus_gpa": null, "refractive_index": {"mean": 4.633, "standard_error": 0.042, "cells": 6}, "tauc_gap_ev": {"mean": 0.389, "standard_error": 0.044, "cells": 6}, "mean_coordination": {"mean": 2.953, "standard_error": 0.027, "cells": 6}, "mean_bond_length_angstrom": {"mean": 2.707, "standard_error": 0.006, "cells": 6}, "formation_energy_ev_per_atom": {"mean": 0.062, "standard_error": 0.001, "cells": 6}, "reuss_lower_bound_on_youngs_modulus_gpa": null, "neighbours": {"Ge": {"Ge": {"number": 0.667, "median_distance_angstrom": 2.557}, "Te": {"number": 2.798, "median_distance_angstrom": 2.724}}, "Te": {"Ge": {"number": 2.481, "median_distance_angstrom": 2.724}}}, "spectrum": {"note": "Near and below the gap it includes the defect states that so fast a quench leaves. There one cell's transition can dominate, and so coarse a mesh can exaggerate it. Points that those lowest transitions dominate are left out.", "photon_energy_ev": [0.9, 1.4, 1.9, 2.4, 2.9, 3.4], "epsilon_2": [9.265, 11.901, 14.383, 16.387, 17.794, 17.425]}, "each_cells_hse06_gap_between_levels_at_gamma_ev": [0.468, 0.573, 0.617, null, 0.489, null], "hse06_shift_of_the_spectrum_ev": 0.246, "each_cells_refractive_index": [4.538, 4.542, 4.583, 4.686, 4.694, 4.803], "notes_on_the_results": {"why_null": "Values of youngs_modulus_gpa and reuss_lower_bound_on_youngs_modulus_gpa that aren't known to be sound are left out.", "remarks": ["3 of the 6 melts showed Bragg peaks at first, and ended amorphous only when cooled again, faster.", "Cell 1 gave no response to a field. As VASP had left it, its gap in r²SCAN is under 0.25 eV, which is too narrow for a finite field.", "Cell 2 gave no response to a field. As VASP had left it, its gap in r²SCAN is under 0.25 eV on the spectrum's finer mesh, which is too narrow for a finite field, and its response is left out.", "Cell 3 gave no response to a field. As VASP had left it, its gap in r²SCAN is under 0.25 eV, which is too narrow for a finite field.", "Cell 3 gave no elastic constants. The learned potential, which proposes the ions' moves, kept sliding into other minima.", "Cell 4 gave no response to a field. As VASP had left it, its gap in r²SCAN is under 0.25 eV, which is too narrow for a finite field.", "HSE06's highest filled and lowest empty levels at Γ may be a defect's.", "HSE06's shift is how much further apart it puts the six levels on each side of the gap, on average, than r²SCAN does.", "Tauc's line is fitted to the cells' mean r²SCAN spectrum of independent electrons, raised by HSE06's shift, where α is 100,000 to 400,000 cm⁻¹.", "The cells that have a spectrum have a mean density of 5.524 g/cm³.", "These cells' mean spectrum absorbs at the index's wavelength (α is about 80,000 cm⁻¹), so that figure is the real part."]}, "run_times": ["melt and quench on a learned NEP in LAMMPS, and an anneal on PET-MAD-S 1.6, 6 runs (100 atoms): 1,084 to 1,390 s each on 4 vCPUs (AMD EPYC, Intel Xeon).", "r²SCAN+rVV10 relaxation in our DFT code, 6 runs (100 atoms): 55 to 312 s each on 8 vCPUs (AMD EPYC, Intel Xeon).", "r²SCAN optical spectrum and HSE06 levels in our DFT code, 6 runs (100 atoms): 154 to 486 s each on 16 vCPUs (Intel Xeon)."]}